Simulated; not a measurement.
{"formula": "RuAl3", "space_group": "Cmcm", "property": "electric field gradients and quadrupole couplings", "method": {"name": "r²SCAN", "program": "dft", "known_error": "In our tests on 74 crystals, 83 quadrupole couplings of various elements lay typically 10% from the measured ones, and within 25% four times in five, though small ones can be far off."}, "notes": ["The gradients are for atoms at rest. Vzz is the tensor's principal value of largest size. A coupling is the size of eQVzz/h, for the isotope's tabulated quadrupole moment Q (Stone, IAEA, INDC(NDS)-0833, 2021). A site's number counts its element's sites in the structure's order."], "caution": "Some of these results are doubtful; see the notes after them.", "structure": {"cell": {"a": 3.06, "b": 9.415, "c": 8.31}, "sites": [["Ru", "4c", 0, 0.2421, 0.25], ["Al", "4c", 0, 0.9616, 0.25], ["Al", "8f", 0, 0.361, 0.5375]], "relaxed_in": "r²SCAN", "starting_structure": "a calculated one from the Alexandria database"}, "values": {"sites": {"Ru": {"Vzz_1e21_V_per_m2": -6.38, "asymmetry": 0.61, "isotope": "101Ru", "quadrupole_coupling_size_MHz": 70.9, "highest_NQR_line_MHz": 20.0}, "Al1": {"Vzz_1e21_V_per_m2": -3.99, "asymmetry": 0.52, "Vzz_axis": "along b (towards a neighbouring Ru)", "isotope": "27Al", "quadrupole_coupling_size_MHz": 14.1, "highest_NQR_line_MHz": 4.04}, "Al2": {"Vzz_1e21_V_per_m2": -2.1, "asymmetry": 0.14, "Vzz_axis": "at 40° to its shortest bond (to Ru)", "isotope": "27Al", "quadrupole_coupling_size_MHz": 7.44, "highest_NQR_line_MHz": 2.23}}}, "ground_state": {"method": "r²SCAN", "program": "dft", "energy_above_hull_meV_per_atom": 80, "magnetic_order": "none"}, "notes_on_the_results": {"notes": ["By Löwdin's projections, Al1's p orbital along the axis of Vzz holds 0.79 electrons, and the two across it 0.60 each on average; Al2's p orbital along the axis of Vzz holds 0.79 electrons, and the two across it 0.67 each on average. These counts move charge from anions to cations, so they compare only between sites with like neighbours, and to about 0.03 electron. In our tests an imbalance of under 0.2 electron followed the gradient poorly.", "At Ru, a coarser mesh of k-points may change the gradient by up to a quarter, or by 0.04 × 10²¹ V/m² where it is small.", "The remaining notes are on the crystal's structure and ground state.", "Learned potentials relaxed some other structures of this formula and put them higher, and DFT didn't calculate them, so one may still be lower."]}, "run_times": {"this_property": ["r²SCAN single point with electric field gradients, 2 runs (8 atoms): 6 s (1,470 k-points) and 10 s (3,402 k-points) on 16 vCPUs (AMD EPYC).", "r²SCAN single point (8 atoms, 800 k-points): 9 s on 4 vCPUs (AMD EPYC).", "Together these used 4.9 vCPU-minutes."]}}